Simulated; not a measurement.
{"series": "Nb(CH3)3Cl2* + H* → Nb(CH3)2Cl2* + CH4* on NbSi₂(10-12)", "what_changes": "the layer that covers the face", "about": "These values are gathered from the members' own records, and the series may have further members that aren't given here. A pair of members is compared in the methods that have both. The methods disagree on it if two put it in opposite orders, each by more than any stated margin, and it's otherwise too close to tell if one is within that margin. Signs are counted likewise. A percentage is null where the mean size is within the margin. Agreement between methods doesn't show that they're right.", "quantities": [{"quantity": "the top above the reactants, in eV", "methods_and_checks": ["Plane-wave PAW DFT. rev-vdW-DF2 made the structures and vibrations, from starts that learned potentials proposed, and r²SCAN+rVV10, optB88-vdW and RPBE are single points on those structures. optB88-vdW is close kin to rev-vdW-DF2, so their agreement shows little. RPBE has no dispersion, so it binds large fragments too weakly, to the slab and to each other. A star marks what is adsorbed. Energies are electronic, with no zero-point energy unless they say so. PET-MAD ran with D3 dispersion. A covered cell keeps its whole layer, and no barrier to getting through that is counted. Against 15 barriers of small molecules on Ru, Rh, Ir and NiAl, derived from measurements (three are those of functionals that match molecular beams, one of them RPBE), the mean absolute error was 0.41 eV (46% of the mean size) in rev-vdW-DF2, 0.50 (55%) in r²SCAN+rVV10, 0.35 (39%) in optB88-vdW and 0.16 (18%) in RPBE. On average rev-vdW-DF2 put the 7 from the gas 0.56 eV (77%) too low, the 5 splittings on the surface 0.29 eV (31%) too low and the 3 recombinations 0.28 eV (22%) too high. In rev-vdW-DF2, 29 differences between them of over 0.2 eV (0.87 on average) were 58% off, and 86% had the right sign. So rev-vdW-DF2 missed our pass mark (0.2 eV and 25%, with differences under 50% off and 85% right in sign). RPBE met it. Trends between faces are barely tested. No measured case had a halogen, a precursor or a large ligand, or was on Mo or a silicide. That check is of clean faces. Among spectators only two values were checked, water's binding among O on Ru and CO's barrier to burning among O on Rh (with 0.44 of a layer, against the measured 0.5), and the mean absolute error was 0.18 eV (20% of the mean size) in rev-vdW-DF2, 0.33 (37%) in r²SCAN+rVV10, 0.18 (21%) in optB88-vdW and 0.27 (30%) in RPBE. These are too few for a pass."], "members": [{"member": "none", "rev-vdW-DF2": 0.87, "r²SCAN+rVV10": 0.99, "optB88-vdW": 0.81, "RPBE": 0.71}, {"member": "H*, 15 in the cell, or 9.8 a nm²", "note": "Its own record lists doubts. ", "rev-vdW-DF2": 0.5, "r²SCAN+rVV10": 0.47, "optB88-vdW": 0.45, "RPBE": 0.37}], "agreement": {"margin": 0.05, "all methods but RPBE": {"on_each_member's_sign": {"agree": 2, "disagree": 0}, "on_each_pair's_order": {"agree": 1, "disagree": 0}}, "all methods": {"on_each_member's_sign": {"agree": 2, "disagree": 0}, "on_each_pair's_order": {"agree": 1, "disagree": 0}}, "r²SCAN+rVV10 against rev-vdW-DF2": {"on_each_member's_sign": {"agree": 2, "disagree": 0}, "on_each_pair's_order": {"agree": 1, "disagree": 0}, "mean_difference": 0.045, "mean_absolute_difference_as_percent_of_the_mean_size": 10.9, "mean_absolute_difference_in_changes_between_members_as_percent_of_their_mean_size": 40.5}, "optB88-vdW against rev-vdW-DF2": {"on_each_member's_sign": {"agree": 2, "disagree": 0}, "on_each_pair's_order": {"agree": 1, "disagree": 0}, "mean_difference": -0.055, "mean_absolute_difference_as_percent_of_the_mean_size": 8.0, "mean_absolute_difference_in_changes_between_members_as_percent_of_their_mean_size": 2.7}, "RPBE against rev-vdW-DF2": {"on_each_member's_sign": {"agree": 2, "disagree": 0}, "on_each_pair's_order": {"agree": 1, "disagree": 0}, "mean_difference": -0.145, "mean_absolute_difference_as_percent_of_the_mean_size": 21.2, "mean_absolute_difference_in_changes_between_members_as_percent_of_their_mean_size": 8.1}}}]}